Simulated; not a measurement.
{"formula": "HoYCu2O4", "space_group": "P-3m1", "property": "effective masses", "method": {"name": "r²SCAN without spin–orbit coupling or phonons, as the bare bands' conductivity masses, averaged over each edge's carriers at 300 K", "program": "Our DFT code and BoltzTraP2 26.3.1"}, "notes": ["A carrier's mass is the harmonic mean over directions.", "The distance to the next band is the least at one k-point, among the states within 0.1 eV of the edge.", "Real 4f levels, which are left out, can lie within the gap, and then take the place of a band edge.", "The remaining notes are on the crystal's structure and ground state.", "Ho is calculated as trivalent, with its 4f electrons held in the core, so their moment and levels are left out. Its PAW file is pslibrary's, regenerated with an added f projector that was set by agreement with VASP.", "r²SCAN binds monovalent Cu in oxides too weakly against divalent Cu and the metal, by about 0.1 eV for each Cu atom in our test against measurement. So it makes Cu₂O unstable against CuO and Cu, though the real one is stable.", "r²SCAN puts Cu's and Ag's filled d levels too high, so such a compound's gap is typically 0.8 to 1.5 eV too narrow, and can close."], "caution": "Some of these results are doubtful; see the notes after them.", "values": {"electron_mass_mₑ": 0.81, "electron_masses_by_direction_mₑ": {"in the ab plane": 0.78, "along c": 0.87}, "electron_density_of_states_mass_mₑ": 1.9, "effective_density_of_conduction_states_at_300_K_per_cm3": 6.6e+19, "conduction_bottom_at": "M", "distance_to_the_next_conduction_band_eV": 0.48, "hole_mass_mₑ": 3.5, "hole_masses_by_direction_mₑ": {"in the ab plane": 2.6, "along c": 12}, "hole_density_of_states_mass_mₑ": 13, "effective_density_of_valence_states_at_300_K_per_cm3": 1.2e+21, "valence_top_at": "H", "distance_to_the_next_valence_band_eV": 0.0}, "structure": {"cell": {"a": 3.516, "c": 11.33}, "sites": [["Ho", "1a", 0, 0, 0], ["Y", "1b", 0, 0, 0.5], ["Cu", "2d", "1/3", "2/3", 0.2492], ["O", "2d", "1/3", "2/3", 0.0896], ["O", "2d", "1/3", "2/3", 0.4089]], "relaxed_in": "r²SCAN", "starting_structure": "a calculated one from the Open Quantum Materials Database"}, "ground_state": {"method": "r²SCAN", "program": "our DFT code", "energy_above_hull_meV_per_atom": 23, "magnetic_order_without_4f_moments": "none"}, "notes_on_the_results": {"notes": ["Two bands meet at the valence top, to within 5 meV."], "on_the_method": {"known_error": "We have no test on bands as narrow as its holes', whose masses depend strongly on the functional, and whose real carriers often hop as small polarons."}}, "run_times": {"this_property": ["Our DFT code, r²SCAN single point with band energies, 2 runs (8 atoms, 98 k-points): 5 s (bands at 1 k-point) and 9 s (bands at 69 k-points) on 4 vCPUs (Intel Xeon).", "Our DFT code, r²SCAN single point with band energies, 4 runs (8 atoms, 98 k-points): from 6 s (bands at 291 k-points) to 23 s (bands at 252 k-points) on 16 vCPUs (Intel Xeon), summing to 57 s.", "BoltzTraP2, band interpolation and Boltzmann transport (8 atoms, 7 bands, 572 irreducible k-points): 11 s on 4 vCPUs (AMD EPYC).", "Together these used 17 vCPU-minutes."]}}